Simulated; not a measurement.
{"formula": "BN", "crystal": "cubic BN", "space_group": "F-43m", "property": "how much a point defect lowers the lattice thermal conductivity", "of": {"defect": "O on N's site", "site": "4c (0.25, 0.25, 0.25)", "charge": 1, "unpaired_electrons": 0, "guest's_distance_from_that_site_in_r²SCAN_Å": 0.0, "masses_amu": {"O": 16.0, "N": 14.0}, "1e20_per_cm3_as_percent_of_the_atoms": 0.059}, "series": ["Defects on N's site in cubic BN, at a charge of +1, as scatterers of heat", "O on N's site in cubic BN, at each charge, as a scatterer of heat", "O on N's site in different crystals, at a charge of +1, as a scatterer of heat"], "method": {"programs": "VASP 6.6.1 for the forces, phono3py 4.13 for three-phonon scattering and the Boltzmann equation, FourPhonon 1.3 for four-phonon scattering, and our own scripts for the sum over the three lowest branches, isotope scattering (by Tamura's formula), relaxations, force constants and T-matrix", "steps": ["The defect's spin and starting structure were taken from a separate search of ours in VASP, among several structures.", "It was relaxed in r²SCAN in supercells of 64 and 216 sites, and from r²SCAN's structure in HSE06 and in PBEsol in 64, each at that method's own lattice constants, in a uniform background charge. Since one k-point can distort a defect in the small supercell, r²SCAN relaxed it there with 4 symmetric ones, and the force that one alone then leaves was taken out of the other two methods' relaxations. Its distances and stretching constants are given for the large supercell in r²SCAN, and for the small one in the other two.", "In each of those, force constants were calculated for the guest and its first neighbours, and for any far-moved or spin-bearing atoms and their neighbours, by moves of ±0.02 Å, with symmetry used for equivalent atoms. In r²SCAN's small supercell that was done for the nearest 17 atoms, out to about the second neighbours, and every method takes the outer ones' part from there. HSE06 and PBEsol take the change from the small supercell to the large one from r²SCAN. Further out, to about 7 Å, the change in the force constants comes from the defect's strain and the pure crystal's third-order constants.", "Each phonon's rate of scattering is the T-matrix's, which holds to all orders for one defect in an endless crystal (after Mingo and others, 2010). It's averaged over the defect's orientations, multiplied by the concentration, and added to the phonon's other rates. A rate that is given for a frequency is a weighted mean over the phonons within about 12% of it, each scaled to it as the fourth power (or within about 20% and as the square, for the pure crystal's). So near a sharp resonance it can be far from the rate at that very frequency. Mass and bonds interfere, so their separate parts don't add up to the whole. A resonance here is a frequency at which one scattering channel's phase shift rises through an odd multiple of π/2, where that channel scatters as strongly as it can. It may be sharp or very broad, and is counted only if the shift goes on by at least 0.1π before it falls back. The shifts are found with the crystal's spectrum smoothed over about 0.2% of its highest frequency, so a resonance that needs a sharper feature of that spectrum, such as a flat band's edge, isn't counted. In 200 tests on coarser grids of frequencies and wavevectors, 96% gave the same result within 3%. In the others the lowest resonance moved by up to 60%, or was found on only one grid.", "The pure crystal was relaxed in each method, at 0 K and with no thermal expansion. HSE06's was relaxed in r²SCAN with the hybrid's change in the forces and stress added, as found in a supercell of 64 atoms.", "Its harmonic force constants come from moving each atom by ±0.02 Å, in r²SCAN in a supercell of 216 atoms. HSE06's and PBEsol's are those, plus the method's own difference from r²SCAN in 64 atoms. Each supercell has one k-point, away from Γ, and a cutoff of 420 eV. The dipoles' long-range part has VASP's Born charges in PBEsol, and the electronic permittivity in r²SCAN from our DFT code. It's multiplied by 0.97 in HSE06 and 0.83 in PBEsol, as fitted to their distant force constants.", "Its third- and fourth-order constants were fitted to the forces in small, randomly shaken supercells, in r²SCAN and in PBEsol. HSE06 has no fit of its own. It takes r²SCAN's, with the third order multiplied by 1.06, the ratio of the two methods' cubic forces in one shaken supercell.", "The conductivity is the lattice's alone, with three-phonon, four-phonon and natural isotope scattering, and is a mean over directions unless one is named. Relaxation times were summed over a mesh of 29,791 wavevectors, except in the three lowest branches, which our own script summed over 6,000 distinct ones that crowd towards Γ. There the three- and four-phonon rates are interpolated, with the three-phonon ones near Γ calculated on meshes two and four times as fine. For longer waves than were calculated, both are taken to fall as the square of the frequency. What the full solution of the Boltzmann equation adds to the relaxation times' result was taken from a mesh of 9,261 wavevectors, and the tunnelling between branches was added."], "known_error": "This method missed our pass mark against measurements at 300 K. For 11 impurities that give few free carriers, r²SCAN's added thermal resistivity is typically off by a factor of 1.6, either way, where the mark was 1.5. The worst three are off by 2.5 to 3, and the conductivity itself typically by 22%. Of 21 pairs of their samples that differ clearly, 15 are in the right order. A twelfth impurity gave no result. It's much worse for dopants that give free carriers. For five in Si, 3C-SiC and GaN, the measured added resistivity is typically four times r²SCAN's, and can be far more, probably because the carriers' own scattering is left out. So these values aren't those of a crystal with that many free carriers. The change in the force constants is cut off beyond the nearest atoms, in every method alike. Against r²SCAN's own forces for a frozen sound wave, on ten dopants, that put the bonds' part of the scattering off by about 10% in the middle of the acoustic band, and by a typical factor of 1.5 (2.7 at worst) at the lowest frequencies tested, either way. Against published calculations of 12 defects, r²SCAN's added resistivity is within 40% for nine. For three shallow dopants it's about two to four times smaller than theirs, which we haven't explained."}, "results": {"r²SCAN": {"mean_conductivity_at_300_K_without_free_carriers_W_per_m_K": {"pure": 788, "1e17 per cm³": 788, "1e18 per cm³": 785, "1e19 per cm³": 759, "1e20 per cm³": 612, "1e21 per cm³": 342}, "defects_per_cm3_that_lower_it_by": {"a tenth": 3.2e+19, "half": 6.2e+20}, "with_1e20_defects_per_cm3": {"fall_at_300_K_percent": 22, "added_thermal_resistivity_at_300_K_m_K_per_kW": 0.37, "conductivity_at_300_K_with_part_of_the_scattering_W_per_m_K": {"the change of mass alone": 780, "the change of the bonds alone": 622}, "other_conductivities_W_per_m_K": {"at 200 K": {"pure": 1530, "with_defects": 1230}, "at 400 K": {"pure": 588, "with_defects": 459}, "at 600 K": {"pure": 414, "with_defects": 338}, "with boundaries that limit free paths to 20 nm, at 300 K": {"pure": 67.5, "with_defects": 61.9}, "with boundaries that limit free paths to 100 nm, at 300 K": {"pure": 216, "with_defects": 176}, "with boundaries that limit free paths to 1000 nm, at 300 K": {"pure": 535, "with_defects": 402}}, "below_which_half_of_the_heat_is_carried_by_relaxation_times_at_300_K": {"frequency_THz": {"pure": 11}, "free_path_nm": {"pure": 270}}, "mean_scattering_rates_of_phonons_at_300_K_per_ns": {"3 THz": {"by_the_defects": 0.019, "by_their_mass_alone": 0.00056, "by_their_bonds_alone": 0.018, "in_the_pure_crystal": 5.4}, "4 THz": {"by_the_defects": 0.062, "by_their_mass_alone": 0.0018, "by_their_bonds_alone": 0.06, "in_the_pure_crystal": 9.0}, "6 THz": {"by_the_defects": 0.36, "by_their_mass_alone": 0.0099, "by_their_bonds_alone": 0.35, "in_the_pure_crystal": 19}, "8 THz": {"by_the_defects": 1.3, "by_their_mass_alone": 0.034, "by_their_bonds_alone": 1.3, "in_the_pure_crystal": 27}, "12 THz": {"by_the_defects": 12, "by_their_mass_alone": 0.24, "by_their_bonds_alone": 11, "in_the_pure_crystal": 39}, "16 THz": {"by_the_defects": 73, "by_their_mass_alone": 1.2, "by_their_bonds_alone": 60, "in_the_pure_crystal": 69}}}, "lowest_resonance": {"frequency_THz": 17}, "the_guest's_neighbours": [{"to": "4 B", "distance_Å": 1.65, "stretching_constant_eV_per_Å2": -1.3}], "N's_neighbours_in_the_pure_crystal": [{"to": "4 B", "distance_Å": 1.56, "stretching_constant_eV_per_Å2": 9.3}], "principal_stiffnesses_against_moving_that_atom_alone_eV_per_Å2": {"O": [22.7, 22.7, 22.7], "N in the pure crystal": [38.5, 38.5, 38.5]}}, "HSE06": {"mean_conductivity_at_300_K_without_free_carriers_W_per_m_K": {"pure": 879, "1e17 per cm³": 878, "1e18 per cm³": 876, "1e19 per cm³": 851, "1e20 per cm³": 702, "1e21 per cm³": 404}, "defects_per_cm3_that_lower_it_by": {"a tenth": 3.8e+19, "half": 7.5e+20}, "with_1e20_defects_per_cm3": {"fall_at_300_K_percent": 20, "added_thermal_resistivity_at_300_K_m_K_per_kW": 0.29, "conductivity_at_300_K_with_part_of_the_scattering_W_per_m_K": {"the change of mass alone": 870, "the change of the bonds alone": 714}, "other_conductivities_W_per_m_K": {"at 200 K": {"pure": 1720, "with_defects": 1430}, "at 400 K": {"pure": 651, "with_defects": 519}, "at 600 K": {"pure": 460, "with_defects": 379}, "with boundaries that limit free paths to 20 nm, at 300 K": {"pure": 69.4, "with_defects": 64.2}, "with boundaries that limit free paths to 100 nm, at 300 K": {"pure": 226, "with_defects": 188}, "with boundaries that limit free paths to 1000 nm, at 300 K": {"pure": 579, "with_defects": 448}}, "below_which_half_of_the_heat_is_carried_by_relaxation_times_at_300_K": {"frequency_THz": {"pure": 11}, "free_path_nm": {"pure": 310}}, "mean_scattering_rates_of_phonons_at_300_K_per_ns": {"3 THz": {"by_the_defects": 0.014, "by_their_mass_alone": 0.00054, "by_their_bonds_alone": 0.014, "in_the_pure_crystal": 4.7}, "4 THz": {"by_the_defects": 0.047, "by_their_mass_alone": 0.0017, "by_their_bonds_alone": 0.045, "in_the_pure_crystal": 8.4}, "6 THz": {"by_the_defects": 0.27, "by_their_mass_alone": 0.0094, "by_their_bonds_alone": 0.26, "in_the_pure_crystal": 16}, "8 THz": {"by_the_defects": 0.96, "by_their_mass_alone": 0.033, "by_their_bonds_alone": 0.92, "in_the_pure_crystal": 23}, "12 THz": {"by_the_defects": 7.6, "by_their_mass_alone": 0.23, "by_their_bonds_alone": 7.2, "in_the_pure_crystal": 35}, "16 THz": {"by_the_defects": 49, "by_their_mass_alone": 1.2, "by_their_bonds_alone": 39, "in_the_pure_crystal": 65}}}, "lowest_resonance": {"frequency_THz": 18}, "the_guest's_neighbours": [{"to": "4 B", "distance_Å": 1.63, "stretching_constant_eV_per_Å2": -0.5}], "N's_neighbours_in_the_pure_crystal": [{"to": "4 B", "distance_Å": 1.56, "stretching_constant_eV_per_Å2": 10.5}], "principal_stiffnesses_against_moving_that_atom_alone_eV_per_Å2": {"O": [24.0, 24.0, 24.0], "N in the pure crystal": [40.2, 40.2, 40.2]}}, "PBEsol": {"mean_conductivity_at_300_K_without_free_carriers_W_per_m_K": {"pure": 844, "1e17 per cm³": 844, "1e18 per cm³": 841, "1e19 per cm³": 820, "1e20 per cm³": 683, "1e21 per cm³": 395}, "defects_per_cm3_that_lower_it_by": {"a tenth": 4.1e+19, "half": 8e+20}, "with_1e20_defects_per_cm3": {"fall_at_300_K_percent": 19, "added_thermal_resistivity_at_300_K_m_K_per_kW": 0.28, "conductivity_at_300_K_with_part_of_the_scattering_W_per_m_K": {"the change of mass alone": 835, "the change of the bonds alone": 696}, "other_conductivities_W_per_m_K": {"at 200 K": {"pure": 1640, "with_defects": 1370}, "at 400 K": {"pure": 626, "with_defects": 505}, "at 600 K": {"pure": 436, "with_defects": 364}, "with boundaries that limit free paths to 20 nm, at 300 K": {"pure": 69.5, "with_defects": 64.4}, "with boundaries that limit free paths to 100 nm, at 300 K": {"pure": 225, "with_defects": 188}, "with boundaries that limit free paths to 1000 nm, at 300 K": {"pure": 566, "with_defects": 444}}, "below_which_half_of_the_heat_is_carried_by_relaxation_times_at_300_K": {"frequency_THz": {"pure": 11}, "free_path_nm": {"pure": 290}}, "mean_scattering_rates_of_phonons_at_300_K_per_ns": {"3 THz": {"by_the_defects": 0.015, "by_their_mass_alone": 0.00059, "by_their_bonds_alone": 0.014, "in_the_pure_crystal": 5.2}, "4 THz": {"by_the_defects": 0.048, "by_their_mass_alone": 0.0019, "by_their_bonds_alone": 0.046, "in_the_pure_crystal": 9.2}, "6 THz": {"by_the_defects": 0.27, "by_their_mass_alone": 0.01, "by_their_bonds_alone": 0.26, "in_the_pure_crystal": 17}, "8 THz": {"by_the_defects": 0.97, "by_their_mass_alone": 0.037, "by_their_bonds_alone": 0.93, "in_the_pure_crystal": 23}, "12 THz": {"by_the_defects": 7.4, "by_their_mass_alone": 0.27, "by_their_bonds_alone": 6.9, "in_the_pure_crystal": 37}, "16 THz": {"by_the_defects": 47, "by_their_mass_alone": 1.3, "by_their_bonds_alone": 36, "in_the_pure_crystal": 69}}}, "lowest_resonance": {"frequency_THz": 18}, "the_guest's_neighbours": [{"to": "4 B", "distance_Å": 1.64, "stretching_constant_eV_per_Å2": -0.1}], "N's_neighbours_in_the_pure_crystal": [{"to": "4 B", "distance_Å": 1.56, "stretching_constant_eV_per_Å2": 10.0}], "principal_stiffnesses_against_moving_that_atom_alone_eV_per_Å2": {"O": [22.5, 22.5, 22.5], "N in the pure crystal": [37.6, 37.6, 37.6]}}}, "agreement": "At 300 K, 1e20 of these defects per cm³ lower the mean conductivity by 22% in r²SCAN, 20% in HSE06 and 19% in PBEsol. So the methods roughly agree on the added resistivity, whose largest value is 1.31 times the smallest. Beside that of the N that it replaces, the guest's mean stiffness is 41% lower in r²SCAN, 40% lower in HSE06 and 40% lower in PBEsol. In every method the change of the bonds alone scatters more than that of mass. The lowest resonance is at 17 THz in r²SCAN, 18 THz in HSE06 and 18 THz in PBEsol.", "structure": {"host": {"cell_in_Å": {"r²SCAN": {"a": 3.613}, "HSE06": {"a": 3.597}, "PBEsol": {"a": 3.607}}, "sites_in_r²SCAN": [["B", "4a", 0.0, 0.0, 0.0], ["N", "4c", 0.25, 0.25, 0.25]], "starting_structure": "a measured one from the Crystallography Open Database"}, "the_guest's_place_in_r²SCAN_as_fractions_of_the_cell": [0.25, 0.25, 0.25], "nearby_atoms_in_r²SCAN_in_Å_from_the_guest_with_x_along_a_and_y_in_the_plane_of_a_and_b": [["O", 0.0, 0.0, 0.0], ["B", -0.95, -0.95, -0.95], ["B", 0.95, 0.95, -0.95], ["B", 0.95, -0.95, 0.95], ["B", -0.95, 0.95, 0.95], ["N", 1.8, 1.8, 0.0], ["N", -1.8, -1.8, 0.0], ["N", -1.8, 0.0, -1.8], ["N", 0.0, 1.8, -1.8], ["N", 1.8, 0.0, 1.8], ["N", 0.0, -1.8, 1.8], ["N", 1.8, -1.8, 0.0], ["N", 0.0, -1.8, -1.8], ["N", 1.8, 0.0, -1.8], ["N", -1.8, 1.8, 0.0], ["N", -1.8, 0.0, 1.8], ["N", 0.0, 1.8, 1.8]]}, "notes": {"on all the methods": ["These values are for this defect alone, spread at random, with no clusters or precipitates. The higher concentrations may be far more than the crystal can dissolve.", "A charged defect comes with free carriers or with other defects that balance its charge, and their own scattering is left out, as is any heat that carriers conduct. For a shallow dopant, the free carriers can scatter more than the dopant does.", "The charge's pull on the ions is included only within the supercell. In 16 tests in r²SCAN, carrying it on to 11 Å by Coulomb's law typically raised the added resistivity by about 10% (from −4 to +21%), so it's probably a little low here, unless other charges screen that pull. The rates at the lowest frequencies typically rose by half, and at most nearly threefold, while some others fell. In 56 more tests it moved the lowest resonance by over 10% in about a tenth, and at most by a factor of two.", "Spin–orbit coupling is left out.", "In r²SCAN, the added resistivity at 1e20 per cm³ changes by 1.2% without the finest mesh of wavevectors, by relaxation times, and by under 0.1% if the second neighbours' own force constants come from the strain alone.", "The pure crystal's own force constants and scattering rates were calculated once beforehand, in 86 core-hours, which the runs below leave out.", "VASP prints its BRMIX warning once in a charged cell's first, rough run, since that starts from neutral atoms' density. That one is harmless."]}, "run_times": ["r²SCAN relaxation in VASP (64 atoms): 174 s on 32 vCPUs (AMD EPYC).", "r²SCAN relaxation in VASP, 2 runs (64 to 216 atoms): 24 to 732 s each on 16 vCPUs (AMD EPYC).", "r²SCAN force constants in VASP, 2 runs (64 to 216 atoms): 327 to 2,179 s each on 16 vCPUs (AMD EPYC).", "the change in the force constants, and the supercell's stability, 4 runs: 1 to 2 s each on 4 vCPUs (AMD EPYC, Intel Xeon).", "the T-matrix, and the Boltzmann equation in phono3py, 3 runs: 290 to 332 s each on 16 vCPUs (Intel Xeon).", "the scattering's phase shifts, for any resonances, 3 runs: 85 to 109 s each on 16 vCPUs (AMD EPYC, Intel Xeon).", "HSE06 relaxation in VASP (64 atoms): 109 s on 16 vCPUs (AMD EPYC).", "HSE06 force constants in VASP (64 atoms): 465 s on 16 vCPUs (AMD EPYC).", "PBEsol relaxation in VASP (64 atoms): 35 s on 16 vCPUs (Intel Xeon).", "PBEsol force constants in VASP (64 atoms): 97 s on 16 vCPUs (AMD EPYC)."]}